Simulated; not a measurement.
{"formula": "Ba6Sc2Al4O15", "space_group": "P2/c", "property": "relaxed structure and formation energy", "method": {"name": "r²SCAN", "program": "dft", "known_error": "On oxides and halides in our tests, it missed measured formation enthalpies by 0.07 eV per atom and volumes by 1% on average. Its competing phases and elements may have used any of our builds. Put on one zero, their energies agreed within 0.13 meV per atom in nine of ten, but about one magnetic run in fifty ended in another state."}, "notes": ["A learned potential took the relaxation's first steps, and DFT finished it. No distortion of lower symmetry was looked for, except any that an order of spins or orbitals brings, so the crystal may be unstable against one.", "The hull is built from a list of measured and predicted phases of these elements, in the same method. Most of those were relaxed by a learned potential and then loosely by DFT, which in a few left the potential's cell as it was.", "In our tests the cohesive energies of 22 transition metals missed by 0.4 eV per atom on average, and a compound carries its elements' errors in proportion.", "A label such as Ba1 counts that element's sites, in the structure's order.", "The formation energy is relative to bcc Ba, hcp Sc (ferromagnetic in r²SCAN, unlike the real metal; the moments lower that metal by about 40 meV per Sc atom), fcc Al and O₂ molecules.", "Our list of phases has no other structure of this formula, so none was compared.", "The gap in r²SCAN is typically 20 to 30% too narrow, by our tests."], "values": {"formation_energy_eV_per_atom": -3.318, "energy_above_hull_meV_per_atom": 0, "cohesive_energy_eV_per_atom": 6.18, "band_gap_eV": 4.37, "gap_is_direct": true, "least_direct_gap_eV": 4.37, "density_g_per_cm3": 5.19, "volume_Å3_per_atom": 14.96, "magnetic_order": "none", "dimensions_of_bonding": 3, "is_polar": false, "nearest_neighbours_Å": {"Al–O": 1.72, "Sc–O": 2.09, "Ba–O": 2.5}, "neighbours": {"Ba1": "8 O at 2.70 to 2.97 Å [2 more O at 3.64 Å]", "Ba2": "8 O at 2.79 to 2.93 Å", "Ba3": "10 O at 2.75 to 3.24 Å and 2 Al at 3.24 and 3.29 Å [1 more O at 3.51 Å]", "Ba4": "10 O (1 at 2.50 and 9 at 2.80 to 3.08 Å)", "Sc": "6 O at 2.09 to 2.39 Å [ScO₆ octahedron, uneven bonds, angles 85 to 95°]", "Al1": "4 O (1 at 1.72, 2 at 1.76 and 1 at 1.78 Å) [AlO₄ tetrahedron, angles 103 to 124°]", "Al2": "4 O (2 at 1.78 and 2 at 1.79 Å) [AlO₄ tetrahedron, angles 104 to 128°]", "O1": "2 Al at 1.76 Å (172° apart) and 4 Ba (1 at 2.80, 2 at 2.94 and 1 at 2.97 Å)", "O2": "1 Al at 1.78 Å, 1 Sc at 2.39 Å (Al–O–Sc 143°) and 3 Ba (1 at 2.70, 1 at 2.86 and 1 at 2.95 Å)", "O3, O4, O5 and O8": "1 Al at 1.78 to 1.79 Å, 1 Sc at 2.09 to 2.18 Å (Al–O–Sc 159 to 176°) and 4 Ba at 2.75 to 3.08 Å", "O6": "1 Al at 1.76 Å, 1 Sc at 2.12 Å (Al–O–Sc 156°) and 4 Ba at 2.79 to 3.24 Å", "O7": "1 Al at 1.72 Å and 3 Ba (1 at 2.50, 1 at 2.79 and 1 at 2.88 Å)"}, "shortest_distances_of_other_pairs_Å": {"Ba–Al": 3.17, "Ba–Sc": 3.45, "Al–Al": 3.51, "Ba–Ba": 3.66, "Sc–Al": 3.8}, "lowest_mixture_of_other_formulas": [{"formula": "Ba7Sc6Al2O19", "space_group": "P6_3/mmc", "share_of_atoms": 0.42, "formation_energy_eV_per_atom": -3.445, "structure_is_from": "the Materials Project"}, {"formula": "Ba3Al4O9", "space_group": "P-1", "share_of_atoms": 0.356, "formation_energy_eV_per_atom": -3.273, "structure_is_by_analogy": true}, {"formula": "Ba4Al2O7", "space_group": "Cmce", "share_of_atoms": 0.225, "formation_energy_eV_per_atom": -3.105, "structure_is_from": "the Materials Project"}], "energy_above_that_mixture_meV_per_atom": -11}, "structure": {"cell": {"a": 7.756, "b": 5.769, "c": 18.067, "beta": 92.02}, "sites": [["Ba", "2e", 0, 0.2347, 0.25], ["Ba", "2f", 0.5, 0.1926, 0.25], ["Ba", "4g", 0.0276, 0.2475, 0.5884], ["Ba", "4g", 0.4987, 0.2533, 0.5806], ["Sc", "4g", 0.2515, 0.2496, 0.4114], ["Al", "4g", 0.2226, 0.2581, 0.7715], ["Al", "4g", 0.2492, 0.2485, 0.0535], ["O", "2e", 0, 0.7205, 0.25], ["O", "4g", 0.0563, 0.2597, 0.1037], ["O", "4g", 0.2366, 0.0038, 0.4965], ["O", "4g", 0.238, 0.4933, 0.9923], ["O", "4g", 0.2444, 0.023, 0.8347], ["O", "4g", 0.2658, 0.4843, 0.3213], ["O", "4g", 0.3174, 0.1839, 0.6902], ["O", "4g", 0.4674, 0.251, 0.0889]], "relaxed_in": "r²SCAN", "before_relaxation": {"source": "a guess, made by putting other elements into another crystal's structure, and relaxing or resizing it with learned potentials", "space_group": "P2/c", "cell": {"a": 7.778, "b": 5.768, "c": 18.08, "beta": 92.04}, "sites": [["Ba", "2e", 0, 0.2352, 0.25], ["Ba", "2f", 0.5, 0.1947, 0.25], ["Ba", "4g", 0.0276, 0.2478, 0.5883], ["Ba", "4g", 0.4991, 0.2533, 0.5811], ["Sc", "4g", 0.2534, 0.2491, 0.4115], ["Al", "4g", 0.2225, 0.2575, 0.7712], ["Al", "4g", 0.2504, 0.2488, 0.0536], ["O", "2e", 0, 0.7238, 0.25], ["O", "4g", 0.06, 0.2592, 0.1047], ["O", "4g", 0.2371, 0.0039, 0.4965], ["O", "4g", 0.2387, 0.4938, 0.9924], ["O", "4g", 0.2451, 0.0211, 0.8341], ["O", "4g", 0.2646, 0.4857, 0.3216], ["O", "4g", 0.3189, 0.1886, 0.6899], ["O", "4g", 0.468, 0.2498, 0.0892]]}}, "notes_on_the_results": {"notes": ["Through its 8 to 10 O, each Ba shares faces with 2 to 5 Ba, 2 to 3 Sc and 0 to 1 Al, edges with 1 to 4 Ba, 0 to 1 Sc and 2 to 4 Al, and corners with 6 to 10 Ba and 0 to 4 Al. Through its 6 O, Sc shares faces with 7 Ba, an edge with 1 Ba, and corners with 6 Al. Through its 4 O, Al1 shares a face with 1 Ba, edges with 5 Ba, and corners with 2 Ba, 2 Sc and 1 Al (Al–O–Al 172°). Through its 4 O, Al2 shares a face with 1 Ba, edges with 5 Ba, and corners with 2 Ba and 4 Sc.", "The relaxed crystal is itself among the listed phases, one built by analogy with a form of Ba₆Lu₂Al₄O₁₅.", "No moments survive from a start with parallel spins.", "The band gap is direct, at Γ. The valence bands are as high at a point near k = (0, 0.17, 0), to within 0.01 eV. Here k is in the reciprocal axes of the conventional cell."]}, "run_times": {"relaxation_and_ground_state": ["The learned potential PET-MAD, first guess at the structure, which DFT may not use (54 atoms): 15 s on 4 vCPUs (AMD EPYC).", "r²SCAN single point, 2 runs (54 atoms): 17 s (12 k-points, spin-polarised) and 23 s (48 k-points) on 16 vCPUs (AMD EPYC).", "r²SCAN relaxation (54 atoms, 12 k-points, 5 steps): 16 s on 16 vCPUs (AMD EPYC).", "r²SCAN single point with band energies, 2 runs (54 atoms, 12 k-points): 17 s (bands at 15 k-points) and 26 s (bands at 38 k-points) on 16 vCPUs (AMD EPYC).", "Together these used 27 vCPU-minutes."]}}